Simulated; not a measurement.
{"material": "Im-3m Nb(110) on Pnma CsPbBr₃(010)", "family": "metals on semiconductors and insulators", "design": {"substrate": "CsPbBr3", "film": "Nb", "fit": 1}, "method": "One abrupt interface between two stoichiometric slabs in vacuum, at 0 K, with the film strained to the substrate. Indices are on the axes of each space group's standard setting. Each crystal was relaxed beforehand in r²SCAN+rVV10 in VASP. The learned potential PET-MAD ranked its faces and endings, and with D3 chose the arrangement, and but for magnetic metals and some other magnets set the film's thinning and inner displacements and each slab's far face, which DFT holds as they are. r²SCAN+rVV10 in our DFT code (PAW, 480 eV, dipole correction) relaxed up to 6 Å on each side of the interface, and the same atoms of each slab alone, for up to three pairs of endings. The values are those of the pair with the highest work of separation less the cost of its two cuts, which is the potential's less what the bare slabs gain in DFT. Band edges are those of the unstrained bulk crystals in HSE06, plus any spin–orbit shift, lined up by the atoms' potentials in each slab's middle, and followed to the interface along any field there. The spin–orbit shifts of CsPbBr₃ are HSE06's own, on that build. They're how far the whole zone's edges move, against the mean potential, when the coupling is turned on.", "check_against_measurements": {"summary": "The barriers were compared with published measurements on 249 pairs, whatever face was measured and with a pair's two barriers related by its measured gap, and were 0.45 eV off for electrons and 0.53 for holes (root mean square), with the largest misses on wide gaps. Their differences between two substrates under one metal beat predicting none, though for electrons only narrowly without the gaps of over 5 eV, but those between two metals on one substrate didn't: they were 0.44 eV off against 0.38, though 70% of those measured at 0.2 eV or more had the right sign. The works were compared with those of 62 pairs, mostly from liquid drops on ceramics or glass and then raised by 28% (the median by which the solid metals' calculated surface energies exceed their liquids' measured surface tensions), and were 0.76 J/m² too high on average, most of all on nitrides, SiC and diamond, and their differences were worse than predicting none (1.04 against 0.54 J/m²). The dipole is unchecked. Where two metals' barriers were calculated to differ by 0.65 eV or more, the measured difference was typically a third of that, so a ranking of metals is the calculation's, and may not hold in real contacts. The 25 electron barriers that were calculated at 0.6 eV or less, with 1.5 eV or more for holes, were 0.5 eV too low on average. About a fifth of the library was added after this comparison: most of its magnets, ordered alloys and semimetals, every crystal of over 24 atoms, and those with Pr, Nd or a noble gas. Eleven electron barriers with those metals, seven of them Cr's, were then 0.77 eV off, or 0.43 without Cr on BN, which was 2.2 eV too low. Three more were stopped unfinished.", "properties": {"electron barrier": {"bar": "missed, with an error in a change of substrate of 0.63 eV, against a bar of 0.40 and 1.31 for predicting no change", "least_change_taken_as_resolved": "0.65 eV"}, "hole barrier": {"bar": "missed, with an error in a change of substrate of 0.80 eV, against a bar of 0.40 and 1.71 for predicting no change", "least_change_taken_as_resolved": "0.8 eV"}}, "failed": {"a barrier's change between two metals on one substrate": "an error of 0.44 eV, against a bar of 0.40 and 0.38 for predicting no change", "work of separation": "an error in a change of 1.04 J/m², against a bar of 0.45 and 0.54 for predicting no change"}}, "known_limit": "Against measurements of liquid metals on crystals with a gap, this method's works of separation did worse than predicting no change. They are those of ideal, clean faces, and can be many times the measured ones, above all on diamond, SiC and nitrides.", "warnings": ["Nothing tests how far the two crystals would react in time, or whether this interface could be grown. Other faces, endings or oxygen contents can give very different values."], "caution": "Some of these results are doubtful; see the notes after them.", "substrate": {"formula": "CsPbBr3", "space_group": "Pnma", "lattice_lengths_A": [8.429, 11.757, 7.938], "face": "(010)", "cells_in_the_ending": 1, "outer_planes_before_relaxing": "Br₂, Pb₂ at 0.4 Å, Br₂ at 0.8 Å", "on_the_relaxed_bare_face": "each element's outermost atom lies at a depth of 0.0 Å for Br, 0.2 Å for Pb and 3.1 Å for Cs", "hse06_gap_eV": 1.47, "r2scan_rvv10_gap_without_spin_orbit_coupling_eV": 2.33, "spin_orbit_coupling_included": true, "bare_ionisation_energy_eV": 5.86, "bare_electron_affinity_eV": 4.39}, "film": {"formula": "Nb", "space_group": "Im-3m", "lattice_lengths_A": [3.294, 3.294, 3.294], "face": "(110)", "cells_in_the_ending": 1, "outer_planes_before_relaxing": "Nb, Nb at 2.3 Å", "note": "The lattice lengths are the unstrained crystal's, and the bare levels the strained film's.", "bare_work_function_eV": 4.77}, "fit": "9 cells of Nb(110) on 1 of CsPbBr₃(010), with [1-12] along [001], in 66.9 Å² and 85 atoms; the film is strained by −1.5% and −1.6% in the plane and +2.8% along its normal", "values": {"electron_barrier_eV": 0.65, "hole_barrier_eV": 0.82, "work_of_separation_J_per_m2": 1.67, "shortest_distance_across_A": 2.63, "interface_dipole_eV": -0.27}, "standard_errors": {}, "definitions": {"electron_barrier_eV": "The substrate's conduction edge less the Fermi level.", "hole_barrier_eV": "The Fermi level less the substrate's valence edge.", "work_of_separation_J_per_m2": "The energy to part the interface into two relaxed slabs, with the film still strained.", "shortest_distance_across_A": "The shortest distance between an atom of the substrate and one of the film.", "interface_dipole_eV": "How far joining raises the film's levels against the substrate's, from where a common vacuum level puts them."}, "search": ["the learned potential PET-MAD, with D3's dispersion, relaxed 32 placings of 2 pairs of endings, and has a work of separation of 1.64 J/m² for this one", "CsPbBr₃ ends, before relaxing and in one cell of its face, in Br₂, Pb₂ at 0.4 Å, Br₂ at 0.8 Å"], "other_endings": null, "bonding": "shortest distance across 2.63 Å (Nb–Br, the film's atom first); contacts within 1.17 times their covalent radii and 0.7 Å of both atoms' shortest: Nb–Br 19.4 per nm² at 2.63–3.16 Å, Nb–Pb 9.0 per nm² at 3.00–3.24 Å", "structure": {"cell_A": [[7.938, 0.0, 0.0], [0.0, 8.429, 0.0], [0.0, 0.0, 46.08]], "symbols": "Cs Cs Br Br Br Br Pb Pb Br Br Cs Cs Br Br Br Br Pb Pb Br Br Cs Cs Br Br Br Br Pb Pb Br Br Cs Cs Br Br Br Br Pb Pb Br Br Nb Nb Nb Nb Nb Nb Nb Nb Nb Nb Nb Nb Nb Nb Nb Nb Nb Nb Nb Nb Nb Nb Nb Nb Nb Nb Nb Nb Nb Nb Nb Nb Nb Nb Nb Nb Nb Nb Nb Nb Nb Nb Nb Nb Nb", "substrate_atoms": 40, "positions_from_the_learned_potential_A": [[4.01, 7.87, 6.9], [7.91, 3.66, 6.9], [3.62, 4.26, 6.62], [0.33, 0.03, 6.61], [5.49, 1.66, 9.22], [6.42, 5.88, 9.22], [3.96, 4.21, 9.54], [0.01, 8.42, 9.54], [2.47, 6.78, 10.01], [1.5, 2.57, 10.01], [3.79, 0.58, 12.57], [0.18, 4.8, 12.57], [4.48, 4.18, 12.57], [7.43, 8.4, 12.57], [1.51, 2.56, 15.1], [2.46, 6.78, 15.1], [0.0, 0.0, 15.51], [3.97, 4.21, 15.51], [6.43, 5.87, 15.92], [5.48, 1.65, 15.92], [4.15, 7.85, 18.45], [7.76, 3.63, 18.45], [3.46, 4.25, 18.45], [0.51, 0.03, 18.45], [5.48, 1.65, 20.98], [6.43, 5.87, 20.98], [3.97, 4.21, 21.39], [0.0, 0.0, 21.39], [2.46, 6.78, 21.8], [1.51, 2.56, 21.8], [4.04, 0.52, 24.02], [7.9, 4.7, 24.2], [4.28, 4.13, 24.33], [7.55, 8.39, 24.33], [7.63, 2.01, 27.82], [2.3, 4.15, 27.93], [0.58, 6.74, 27.56], [2.52, 0.65, 27.54], [5.64, 4.66, 27.92], [5.3, 8.02, 27.93], [4.04, 1.44, 39.47], [5.37, 2.38, 37.19], [4.05, 1.44, 34.8], [5.38, 2.38, 32.37], [4.1, 1.46, 30.09], [4.04, 4.25, 39.47], [5.37, 5.19, 37.19], [4.05, 4.25, 34.8], [5.38, 5.2, 32.36], [4.03, 4.25, 29.99], [6.69, 3.31, 39.47], [0.08, 4.25, 37.19], [6.7, 3.31, 34.8], [0.06, 4.24, 32.4], [6.7, 3.32, 30.01], [1.4, 2.37, 39.47], [2.72, 3.32, 37.19], [1.4, 2.38, 34.8], [2.73, 3.32, 32.41], [1.43, 2.41, 29.91], [4.04, 7.06, 39.47], [5.37, 8.0, 37.19], [4.05, 7.06, 34.8], [5.38, 8.0, 32.37], [4.01, 7.07, 30.09], [6.69, 6.12, 39.47], [0.08, 7.06, 37.19], [6.7, 6.12, 34.8], [0.05, 7.09, 32.42], [6.69, 6.13, 29.95], [1.4, 5.18, 39.47], [2.72, 6.13, 37.19], [1.4, 5.19, 34.8], [2.73, 6.12, 32.45], [1.36, 5.23, 30.21], [6.69, 0.5, 39.47], [0.08, 1.44, 37.19], [6.7, 0.5, 34.8], [0.09, 1.46, 32.38], [6.81, 0.54, 29.95], [1.4, 7.99, 39.47], [2.72, 0.51, 37.19], [1.4, 8.0, 34.8], [2.75, 0.54, 32.39], [1.44, 7.99, 30.17]], "relaxed_positions_A": [[4.01, 7.87, 6.9], [7.91, 3.66, 6.9], [3.62, 4.26, 6.62], [0.33, 0.03, 6.61], [5.49, 1.66, 9.22], [6.42, 5.88, 9.22], [3.96, 4.21, 9.54], [0.01, 8.42, 9.54], [2.47, 6.78, 10.01], [1.5, 2.57, 10.01], [3.79, 0.58, 12.57], [0.18, 4.8, 12.57], [4.48, 4.18, 12.57], [7.43, 8.4, 12.57], [1.51, 2.56, 15.1], [2.46, 6.78, 15.1], [0.0, 0.0, 15.51], [3.97, 4.21, 15.51], [6.43, 5.87, 15.92], [5.48, 1.65, 15.92], [4.15, 7.85, 18.45], [7.76, 3.63, 18.45], [3.46, 4.25, 18.45], [0.51, 0.03, 18.45], [5.48, 1.65, 20.98], [6.43, 5.87, 20.98], [3.97, 4.21, 21.39], [0.0, 0.0, 21.39], [2.46, 6.78, 21.8], [1.51, 2.56, 21.8], [4.02, 0.55, 23.99], [7.93, 4.72, 24.11], [4.3, 4.17, 24.36], [7.57, 8.43, 24.35], [7.5, 2.19, 27.74], [2.38, 4.06, 27.92], [0.53, 6.71, 27.56], [2.29, 0.73, 27.44], [5.55, 4.97, 28.01], [5.11, 8.36, 27.86], [4.07, 1.41, 39.43], [5.39, 2.36, 37.15], [4.07, 1.42, 34.75], [5.41, 2.35, 32.37], [4.1, 1.4, 30.03], [4.07, 4.22, 39.43], [5.39, 5.17, 37.15], [4.07, 4.23, 34.75], [5.39, 5.16, 32.38], [4.02, 4.16, 30.04], [6.71, 3.29, 39.43], [0.1, 4.23, 37.15], [6.72, 3.29, 34.75], [0.08, 4.24, 32.39], [6.69, 3.33, 29.97], [1.42, 2.35, 39.43], [2.75, 3.29, 37.15], [1.43, 2.35, 34.75], [2.74, 3.27, 32.41], [1.43, 2.38, 29.93], [4.07, 7.03, 39.43], [5.39, 7.97, 37.15], [4.07, 7.04, 34.75], [5.41, 7.96, 32.32], [4.07, 7.0, 29.93], [6.71, 6.1, 39.43], [0.1, 7.04, 37.15], [6.72, 6.1, 34.75], [0.1, 7.06, 32.43], [6.77, 6.14, 30.06], [1.42, 5.16, 39.43], [2.75, 6.1, 37.15], [1.43, 5.16, 34.75], [2.76, 6.09, 32.39], [1.36, 5.18, 30.11], [6.71, 0.48, 39.43], [0.1, 1.42, 37.15], [6.72, 0.48, 34.75], [0.12, 1.42, 32.37], [6.85, 0.51, 29.89], [1.42, 7.97, 39.43], [2.75, 0.48, 37.15], [1.43, 7.97, 34.75], [2.78, 0.5, 32.38], [1.49, 7.96, 30.11]], "largest_force_eV_per_A": 0.039}, "notes_on_the_results": {"warnings": ["Alone, the slab of CsPbBr₃ carries a field, by which its bare levels were moved 0.14 eV.", "The joined cell has rearranged, moving an atom of Pb in CsPbBr₃ by 3.9 Å, and another search could end elsewhere.", "The crystals have begun to react or mix, and the values include that. These atoms have lost at least half of their shortest bonds to their own crystal, and are bonded to the other: 2 Br of CsPbBr₃ (from Pb to Nb).", "The calculated cell of CsPbBr₃ differs in shape from its measured one by over 5%, so the fit and the strains may not be the real crystal's.", "The comparison with measurements had no search of the whole zone, and took every spin–orbit shift from r²SCAN, so it doesn't test how the edges of CsPbBr₃ are found here."], "why_null": "Values of other_endings that aren't known to be sound are left out."}, "run_times": ["structure search with the learned potential PET-MAD and D3 (85 atoms): 181 s on 16 vCPUs (AMD EPYC).", "r²SCAN+rVV10 potentials and edges of a bulk crystal in our DFT code (20 atoms): 8 s on 16 vCPUs (AMD EPYC).", "HSE06 band edges of a bulk crystal in our DFT code (20 atoms): 24 s on 60 vCPUs (AMD EPYC).", "r²SCAN+rVV10 relaxation of a slab in our DFT code, 5 runs (40 to 85 atoms): 26 to 228 s each on 16 vCPUs (AMD EPYC, Intel Xeon).", "r²SCAN+rVV10 single point of a slab in our DFT code, 5 runs (40 to 85 atoms): 29 to 225 s each on 16 vCPUs (AMD EPYC, Intel Xeon).", "HSE06 band edges of CsPbBr₃, at listed points and over the zone, in our DFT code (20 atoms): 19 s on 16 vCPUs (AMD EPYC).", "HSE06 band edges of CsPbBr₃ over the zone, without and with spin–orbit coupling, each started from r²SCAN, in our DFT code (20 atoms): 194 s on 16 vCPUs (Intel Xeon)."]}